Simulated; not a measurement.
{"formula": "SrMgF4", "space_group": "P2_1", "property": "relaxed structure and ground state", "method": {"name": "LAK", "program": "VASP 6.6.1", "in_general": "The crystal is relaxed with density functional theory in VASP, a plane-wave PAW code, using LAK, a meta-GGA functional, with spin. DFT starts from a learned potential's guess (PET-MAD or PET-OMat) where that lies near the starting structure, and from the starting structure too where the guess goes far. A few collinear magnetic orders are tried wherever a moment survives, and the relaxation keeps the starting symmetry unless such an order lowers it. All this is at 0 K, for perfectly ordered crystals, without zero-point energy, spin–orbit coupling, a Hubbard U or long-range dispersion forces. VASP gives the energies, forces and stresses, and our own optimiser moves the atoms and the cell, with the stress corrected for the finite cutoff."}, "structure": {"cell": {"a": 7.441, "b": 16.934, "c": 7.817, "beta": 105.08}, "sites": [["Sr", "2a", 0.1608, 0, 0.1645], ["Sr", "2a", 0.1619, 0.6701, 0.6627], ["Sr", "2a", 0.1703, 0.3344, 0.6658], ["Sr", "2a", 0.1823, 0.6781, 0.1683], ["Sr", "2a", 0.2159, 0.0176, 0.6826], ["Sr", "2a", 0.2313, 0.3527, 0.1828], ["Mg", "2a", 0.3271, 0.8589, 0.4567], ["Mg", "2a", 0.3261, 0.8567, 0.9562], ["Mg", "2a", 0.3323, 0.193, 0.9604], ["Mg", "2a", 0.3376, 0.1918, 0.4551], ["Mg", "2a", 0.3375, 0.5239, 0.4621], ["Mg", "2a", 0.3422, 0.5243, 0.9578], ["F", "2a", 0.0892, 0.9189, 0.8731], ["F", "2a", 0.0959, 0.5833, 0.3882], ["F", "2a", 0.0989, 0.9238, 0.4272], ["F", "2a", 0.1014, 0.2583, 0.926], ["F", "2a", 0.111, 0.2581, 0.3758], ["F", "2a", 0.1114, 0.5878, 0.911], ["F", "2a", 0.1614, 0.7656, 0.4261], ["F", "2a", 0.1718, 0.0998, 0.402], ["F", "2a", 0.173, 0.433, 0.9043], ["F", "2a", 0.1752, 0.0993, 0.9374], ["F", "2a", 0.2092, 0.4261, 0.4435], ["F", "2a", 0.206, 0.7568, 0.9115], ["F", "2a", 0.2837, 0.1896, 0.6946], ["F", "2a", 0.2833, 0.859, 0.1963], ["F", "2a", 0.3407, 0.5438, 0.7106], ["F", "2a", 0.3516, 0.5096, 0.2124], ["F", "2a", 0.3818, 0.8694, 0.7195], ["F", "2a", 0.3845, 0.206, 0.2195], ["F", "2a", 0.4222, 0.9713, 0.4591], ["F", "2a", 0.424, 0.9675, 0.0024], ["F", "2a", 0.4322, 0.3044, 0.9526], ["F", "2a", 0.4326, 0.634, 0.4525], ["F", "2a", 0.4494, 0.2979, 0.5203], ["F", "2a", 0.4497, 0.63, 0.0299]], "relaxed_in": "LAK", "starting_structure": "a measured one from the Crystallography Open Database", "before_relaxation": {"space_group": "P2_1", "cell": {"a": 7.493, "b": 16.925, "c": 7.825, "beta": 105.04}, "sites": [["Sr", "2a", 0.1619, 0, 0.1651], ["Sr", "2a", 0.1635, 0.6701, 0.6649], ["Sr", "2a", 0.1692, 0.3342, 0.6655], ["Sr", "2a", 0.1836, 0.6773, 0.1689], ["Sr", "2a", 0.2084, 0.0159, 0.6802], ["Sr", "2a", 0.2217, 0.3509, 0.1805], ["Mg", "2a", 0.329, 0.8571, 0.4579], ["Mg", "2a", 0.3296, 0.8553, 0.9568], ["Mg", "2a", 0.3317, 0.1908, 0.9597], ["Mg", "2a", 0.3367, 0.1904, 0.4568], ["Mg", "2a", 0.3366, 0.5228, 0.4621], ["Mg", "2a", 0.3408, 0.523, 0.9577], ["F", "2a", 0.0934, 0.9186, 0.8749], ["F", "2a", 0.0952, 0.5835, 0.3906], ["F", "2a", 0.0993, 0.922, 0.4246], ["F", "2a", 0.1006, 0.2561, 0.9221], ["F", "2a", 0.1079, 0.2565, 0.3804], ["F", "2a", 0.1103, 0.5874, 0.9095], ["F", "2a", 0.1631, 0.7637, 0.4274], ["F", "2a", 0.1717, 0.0972, 0.4035], ["F", "2a", 0.1715, 0.4314, 0.9036], ["F", "2a", 0.1778, 0.0958, 0.9344], ["F", "2a", 0.2035, 0.4248, 0.4416], ["F", "2a", 0.2036, 0.7564, 0.9114], ["F", "2a", 0.2838, 0.1893, 0.6962], ["F", "2a", 0.2872, 0.8586, 0.1963], ["F", "2a", 0.3337, 0.5418, 0.7102], ["F", "2a", 0.3437, 0.5101, 0.2099], ["F", "2a", 0.3753, 0.867, 0.719], ["F", "2a", 0.3776, 0.2042, 0.2174], ["F", "2a", 0.4252, 0.97, 0.4613], ["F", "2a", 0.4286, 0.966, 0.0008], ["F", "2a", 0.4302, 0.3029, 0.9537], ["F", "2a", 0.4351, 0.6329, 0.4534], ["F", "2a", 0.4467, 0.297, 0.5192], ["F", "2a", 0.4481, 0.6293, 0.0251]]}}, "values": {"volume_Å3_per_atom": 13.21, "density_g_per_cm3": 3.94, "formation_energy_eV_per_atom": -4.117, "band_gap_eV": 7.47, "least_direct_gap_eV": 7.47, "magnetic_order": "none"}, "measured": ["Measured at 298 K: a = 7.493 Å, b = 16.925 Å, c = 7.825 Å and β = 105.04° (Ishizawa et al., Acta Crystallographica C, 2001; COD 2012071). The relaxed volume is 0.8% smaller. In the measured cell, the relaxed fractional coordinates put every atom within 0.07 Å of its measured place."], "notes_on_the_results": {"notes": ["Relaxed SrMgF₄: space group P2_1, 72 atoms in the primitive cell, 13.21 Å³ per atom, 3.94 g/cm³", "Neighbours: Sr1 and Sr3 have 9 F at 2.40 to 2.69 Å. Sr2, Sr4 and Sr5 have 10 F at 2.39 to 3.32 Å [more F from 3.43 Å]. Sr6 has 10 F at 2.43 to 2.87 Å. Mg1, Mg2, Mg3, Mg4, Mg5 and Mg6 have 6 F at 1.90 to 2.04 Å [MgF₆ octahedron, angles 77 to 102°]. F1, F2, F3, F4, F5, F6, F7, F8 and F9 have 1 Mg at 1.96 to 2.01 Å and 3 Sr at 2.46 to 2.68 Å. F10 has 1 Mg at 1.95 Å and 3 Sr (1 at 2.47, 1 at 2.51 and 1 at 2.90 Å). F11 and F12 have 1 Mg at 1.90 Å and 2 Sr at 2.39 to 2.45 Å. F13, F14 and F22 have 2 Mg at 1.94 to 2.02 Å (138 to 162° apart) and 2 Sr (1 at 2.54 to 2.61 and 1 at 2.95 to 3.15 Å). F15 and F24 have 2 Mg at 1.93 to 1.98 Å (142 to 160° apart) and 1 Sr at 2.50 to 2.63 Å. F16 has 2 Mg at 1.99 and 2.00 Å (165° apart) and 3 Sr (1 at 2.79, 1 at 3.10 and 1 at 3.11 Å). F17, F19, F20, F21 and F23 have 2 Mg at 1.93 to 2.04 Å (136 to 154° apart) and 2 Sr at 2.61 to 2.87 Å. F18 has 2 Mg at 1.97 and 1.98 Å (155° apart) and 2 Sr at 2.72 and 3.32 Å. The shortest Sr–Mg distance is 3.31 Å, Mg–Mg 3.68 Å and Sr–Sr 3.91 Å.", "Formation energy: −4.117 eV per atom, from fcc Sr (space group Fm-3m), hcp Mg (space group P6_3/mmc) and F₂ molecules.", "Magnetism: no moments survive from a start with parallel spins.", "Band gap (LAK): 7.47 eV, direct, at Γ."]}, "run_times": {"this_calculation": ["The learned potential PET-MAD, first guess at the structure, which DFT may not use (72 atoms): 14 s on 4 vCPUs (Intel Xeon).", "VASP, LAK single point, 2 runs (72 atoms): 20 min (6 k-points, spin-polarised, light settings) and 30 min (20 k-points) on 16 vCPUs (AMD EPYC).", "The learned potential PET-OMat, finite-difference Hessian to precondition DFT's relaxation (72 atoms): 33 s on 4 vCPUs (Intel Xeon).", "VASP, LAK relaxation (72 atoms, 6 k-points, 5 steps): 35 min on 16 vCPUs (Intel Xeon).", "VASP, LAK single point with band energies (72 atoms, 12 k-points, bands at 47 k-points): 2.5 h on 16 vCPUs (AMD EPYC).", "Together these used 62 vCPU-hours."]}}